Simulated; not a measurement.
{"formula": "TaRuIrPt", "space_group": "Pmmm", "property": "orbital make-up of the electronic states", "method": {"name": "r²SCAN, with Löwdin's projections of the states", "program": "our DFT code", "known_error": "In our tests on 61 crystals, our DFT code and VASP agreed within 0.05 eV on a centre and 1 point on a share nine times in ten, but another choice of orbitals often changes a share by 10 to 60% of itself, and typically moves a centre by 0.1 eV, or by 0.3 for an early metal's d and 0.7 for a metal's p."}, "notes": ["Our DFT code projects the states on free atoms' orbitals, made orthogonal by Löwdin's method, and our own script averages over energy, so counts and shares are approximate.", "A shell's centre is the mean energy of the middle 80% of its filled states, over all its element's atoms, and its marks are the means around their 10% and 90% points. Its count includes its share of the bonds, so a formally empty shell has one too.", "Energies are from the Fermi level, and states are counted down to −12 eV, or −17 for Ta 5d. A shell may have gaps between its marks, so its centre is a mean and needn't be a level. Weight in a distant band can pull a mark far out, and the centre too.", "Densities of states are of both spins, and are converged to about 5%, except beside narrow peaks and in dips. Those at the Fermi level are averaged over about 0.1 eV, so beside a steep edge they take in its tail.", "The rest of the states lies in shells that aren't named, such as most elements' outer s, or in no orbital, as between the atoms. Most metals' empty p shells aren't projected on, so their neighbours' counts and shares take in part of that weight.", "These states are calculated without spin–orbit coupling, which would split Ir 5d, Pt 5d and Ta 5d."], "values": {"filled_shells": {"Ta 5d": {"electrons_per_atom": 3.8, "centre_eV": -3.65, "lower_mark_eV": -6.5, "upper_mark_eV": -1.2}, "Ru 4d": {"electrons_per_atom": 7.3, "centre_eV": -2.78, "lower_mark_eV": -5.9, "upper_mark_eV": -0.7}, "Ir 5d": {"electrons_per_atom": 7.9, "centre_eV": -3.53, "lower_mark_eV": -6.1, "upper_mark_eV": -1.2}, "Pt 5d": {"electrons_per_atom": 8.7, "centre_eV": -4.52, "lower_mark_eV": -6.4, "upper_mark_eV": -1.8}}, "states_at_the_fermi_level_per_eV_per_atom": 0.36, "mean_states_per_eV_per_atom_in_ranges_from_the_fermi_level": {"−1.5 to 0 eV": 0.79, "−0.3 to 0 eV": 0.4, "0 to 0.3 eV": 0.37, "0 to 1.5 eV": 0.48}, "shares_at_the_fermi_level_percent": {"Ru 4d": 40, "Ir 5d": 28, "Pt 5d": 13, "Ta 5d": 9, "the rest": 9}, "states_at_the_fermi_level_per_eV_per_atom_of_its_element": {"Ta 5d": 0.13, "Ru 4d": 0.58, "Ir 5d": 0.4, "Pt 5d": 0.19}}, "structure": {"cell": {"a": 3.826, "b": 3.909, "c": 3.974}, "sites": [["Ta", "1a", 0, 0, 0], ["Ru", "1f", 0.5, 0.5, 0], ["Ir", "1d", 0.5, 0, 0.5], ["Pt", "1g", 0, 0.5, 0.5]], "relaxed_in": "r²SCAN", "starting_structure": "a calculated one from the Alexandria database"}, "ground_state": {"method": "r²SCAN", "program": "our DFT code", "energy_above_hull_meV_per_atom": 1, "magnetic_order": "none"}, "notes_on_the_results": {"notes": ["Within 1.5 eV of the Fermi level the density of states, per eV and atom and averaged over about 0.1 eV, is highest (1.14) at the lower end of that range. Within 1.5 eV of the Fermi level it is lowest (0.29) at +1.05 eV."]}, "run_times": {"this_property": ["Our DFT code, r²SCAN single point with density of states (4 atoms, 9×9×9 k-mesh, 17×17×17 k-mesh for the density of states): 28 s on 4 vCPUs (AMD EPYC)."]}}